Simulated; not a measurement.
{"formula": "Ag2SiP2", "space_group": "I-42d", "property": "Bader charges", "method": {"name": "r²SCAN, with Bader's analysis of the density", "program": "our DFT code", "known_error": "In our tests on over 100 crystals, our DFT code's and VASP's mean charges of an element differed by 0.01 e in the median, and by about 0.3 e at most, in perchlorates, where our DFT code's match a calculation with all the electrons."}, "notes": ["A Bader charge is not an oxidation state: in a salt it's usually smaller, and in an alloy it also counts how the atoms share the space.", "Our own script averages the atoms' charges, and gives any maximum of the density on a bond between two like atoms of a non-metal or metalloid to those atoms."], "caution": "The crystal's structure or ground state is in some doubt; see the notes after the results.", "structure": {"cell": {"a": 6.562, "c": 8.524}, "sites": [["Ag", "8d", 0.4483, 0.25, 0.125], ["Si", "4a", 0, 0, 0], ["P", "8d", 0.8302, 0.25, 0.125]], "relaxed_in": "r²SCAN", "starting_structure": "a calculated one from the Materials Project"}, "values": {"mean_charges_e": {"Ag": 0.21, "Si": 2.12, "P": -1.27}, "mean_basin_volumes_Å3": {"Ag": 19.4, "Si": 8.3, "P": 22.3}}, "ground_state": {"method": "r²SCAN", "program": "our DFT code", "energy_above_hull_meV_per_atom": 0, "magnetic_order": "none"}, "notes_on_the_results": {"notes": ["The remaining notes are on the crystal's structure and ground state.", "In r²SCAN, a gap as narrow as this crystal's is often half the real one, or less."]}, "run_times": {"this_property": ["Our DFT code, r²SCAN single point with Bader charges (10 atoms, 192 k-points): 15 s on 4 vCPUs (AMD EPYC)."]}}